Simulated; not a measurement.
{"formula": "Sc2C", "space_group": "P-3m1", "property": "magnetic ground state among collinear orders", "method": {"name": "r²SCAN", "program": "dft", "known_error": "On metals with no moment on V to Ni or in an f shell in our tests, it told rightly whether a magnet has a net moment or is an antiferromagnet in 4 of 7, gave moments to 7 of 18 that have no magnetic order, and made weak magnets' moments several times too large."}, "notes": ["The moments are spins alone, and a site's is that within a sphere whose radius is about 0.4 of its atom's shortest bond.", "A real form can lie above another if it is made at high pressure or temperature. DFT can also misrank two forms, as r²SCAN puts rutile above anatase, and hcp Co above bcc."], "caution": "Some of these results are doubtful; see the notes after them.", "structure": {"cell": {"a": 3.338, "c": 5.611}, "sites": [["Sc", "2d", "1/3", "2/3", 0.2185], ["C", "1a", 0, 0, 0]], "relaxed_in": "r²SCAN", "starting_structure": "a calculated one from the Materials Project"}, "values": {"magnetic_order": "antiferromagnetic", "kind_of_order_is_decided_in_this_method": true, "net_moment_μB_per_formula_unit": 0.0, "site_moments_μB": {"Sc": [0.1, -0.1]}, "list_of_orders": [{"order": "the ground state's order", "energy_meV_per_magnetic_atom": -25}, {"order": "parallel spins", "energy_meV_per_magnetic_atom": 0}, {"order": "no moments", "energy_meV_per_magnetic_atom": 4.4}]}, "ground_state": {"method": "r²SCAN", "program": "dft", "energy_above_hull_meV_per_atom": 25}, "notes_on_the_results": {"notes": ["By their coarse meshes of k-points, the list's energies can be several meV off.", "The crystal lies 25 meV per atom above another structure of this formula, one built by analogy with a form of Lu₂C, in space group R-3m.", "Spins are parallel out to 3.34 Å, and opposed in all of the Sc–Sc pairs at 3.70 Å and in none at 4.57 Å. The spins form (001) layers 2.5 to 3.2 Å apart, two up and two down. Only some starts reach its moments, and DFT often gives such a metal moments that the real one lacks, so this one's may not be real.", "This is the lowest state found from seven collinear starts. The list's distances and energies, per Sc, are from rougher runs with fewer k-points, on the structure relaxed from parallel spins. With the two compared states relaxed and with the full k-points, this state lies 26 meV per Sc below parallel spins."]}}